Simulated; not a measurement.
{"formula": "NiPtTe2", "space_group": "R3m", "property": "Bader charges", "method": {"name": "r²SCAN+rVV10, with Bader's analysis of the density", "program": "our DFT code", "known_error": "In our tests on over 100 crystals, our DFT code's and VASP's mean charges of an element differed by 0.01 e in the median, and by about 0.3 e at most, in perchlorates, where our DFT code's match a calculation with all the electrons."}, "notes": ["Sites are numbered by element in the order of the structure's list, and are given only where an element's atoms differ by 0.05 e or more.", "A Bader charge is not an oxidation state: in a salt it's usually smaller, and in an alloy it also counts how the atoms share the space.", "Our own script averages the atoms' charges, and gives any maximum of the density on a bond between two like atoms of a non-metal or metalloid to those atoms.", "Electrons between the atoms, as in an electride, count as an atom's unless the density has a maximum there.", "The values leave out spin–orbit coupling."], "values": {"mean_charges_e": {"Ni": 0.12, "Pt": -0.53, "Te": 0.21}, "charges_of_unlike_sites_e": {"Te1": 0.38, "Te2": 0.04}, "mean_basin_volumes_Å3": {"Ni": 12.1, "Pt": 20.0, "Te": 26.7}}, "structure": {"cell": {"a": 3.879, "c": 19.667}, "sites": [["Ni", "3a", 0, 0, 0], ["Pt", "3a", 0, 0, 0.2673], ["Te", "3a", 0, 0, 0.5325], ["Te", "3a", 0, 0, 0.7212]], "relaxed_in": "r²SCAN+rVV10", "starting_structure": "a calculated one from the Alexandria database"}, "ground_state": {"method": "r²SCAN+rVV10", "program": "our DFT code", "energy_above_hull_meV_per_atom": 79, "magnetic_order": "none"}, "run_times": {"this_property": ["Our DFT code, r²SCAN+rVV10 single point with Bader charges (4 atoms, 2,916 k-points): 49 s on 4 vCPUs (Intel Xeon)."]}}